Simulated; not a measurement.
{"property": "core-level binding energies and their shifts (XPS)", "surface": "Ru(0001), with a quarter layer of O in hcp hollows (2×2)", "species": "Hf(NEt2)4 (tetrakis(diethylamido)hafnium), adsorbed whole. Its Hf is bonded to 1 O of the surface; 3 of its H are each bonded to 1 Ru of the surface.", "structure_from": "r²SCAN+rVV10 in our DFT code relaxed it, after a search with a learned potential. It's the lowest structure found in which the adsorbate stays whole, and its reactions, which may lead lower, weren't searched for. In that functional it lies at -3.16 eV from the clean slab and the free adsorbate.", "series": ["Core levels after adsorption of compounds of Hf on Ru(0001), with a quarter layer of O in hcp hollows (2×2), changing the ligands", "Core levels after adsorption of Hf(NEt2)4 on metals with adsorbed O, changing the metal, with its usual cover of O", "Core levels after adsorption of Hf(NEt2)4 on the metals, nitrides and oxides that meet in selective deposition, changing the surface", "Core levels after adsorption of Hf(NEt2)4 on Ru(0001), changing how the surface is ended"], "slab": "The slab was cut from the bulk crystal, with 4 atomic layers. The lowest 2 are held at the bulk's places. Its pattern was then repeated in a wider cell. Here its cell has 112 Ru, 7 O, Hf, 16 C, 4 N and 40 H in all, on 1.76 nm², which makes 0.57 of the added species per nm².", "definition": "A binding energy is the energy that takes one electron out of that atom's core shell, with the other electrons relaxed and the nuclei held, as in the main line of an X-ray photoelectron spectrum (XPS). It counts from the Fermi level. For a shift from a gas, the clean face's work function is added. A shift is this line less the other, so that a positive one is a higher binding energy. Its initial-state part is the change in the depth of the shell's Kohn–Sham level without a hole, and its final-state part is the rest, which is negative where the hole is better screened. Satellites, multiplets and vibrations are left out.", "method": "Plane-wave PAW DFT in VASP 6.6.1, in r²SCAN, RPBE and PBEsol, all on that one structure, with a cutoff of 450 eV, real-space projectors, Gaussian smearing of 0.15 eV, a shifted 3×3 mesh, and the Coulomb kernel cut off across the vacuum. The PAW files are Ru, O, Hf_sv_GW, C, N_GW and H. Each energy is the difference of two self-consistent total energies, with and without the hole (ΔSCF). The hole is spherical and has no spin, and the rest of the core is frozen. The runs have no spin. The electron goes to the Fermi level. Our own classical correction, for a charge and its mirror image with the calculated dipole, takes out the repulsion of the hole's periodic images. Charges are Bader's, from critic2, and count the hole's own. They're only a rough guide to a shift, since a hole makes its atom's basin swell, and the border between two atoms of one element moves easily. So a species' gain of Bader electrons overstates what the hole draws from the slab, most of all where its atom is bonded to the surface. A bond here is a distance within about 0.4 Å of the sum of two covalent radii.", "scale": "The calculation gives only differences, so each functional is made to match one measured line of each element, which no shift depends on: Hf 4f7/2 at 14.2 eV from the Fermi level in hafnium (as given by the X-Ray Data Booklet); N 1s at 405.52 eV in NH3 gas (as given by Jana and Herbert, 2023); C 1s at 290.84 eV in CH4 gas (as given by Wang and Chong, 2025); O 1s at 539.9 eV in H2O gas (as given by Ozaki et al., 2016); Ru 3d5/2 at 280 eV from the Fermi level in ruthenium (as given by the X-Ray Data Booklet).", "known_errors": "Our lab check was on faces of metals, clean and with atoms or small molecules. r²SCAN missed 19 measured shifts of the substrate's own top atoms by 0.07 eV on average, or 20% of their mean size (RPBE by 0.06 eV and PBEsol by 0.06 eV), and by 0.1 at most, and had the right sign in 15 of the 15 of 0.2 eV or more. It missed 34 binding energies by 0.20 eV on average, or 0.05% (RPBE by 0.26 eV and PBEsol by 0.27 eV), and by 0.7 at most. In a change of those from one species or surface to another it missed by 0.29 eV, or 23% of the changes' mean size. That met our own marks. It had no case like this one, with such a species on this sort of substrate, so these values' errors may be larger. A transition metal's own line in a compound is less sure: r²SCAN missed 6 measured shifts of Ti, Cr, Fe and Co between gases by 0.45 eV on average, or 18% (HSE06 by 0.30 eV). The scale of Hf is set in a metallic crystal, and carries over to other materials less well. On such scales r²SCAN's binding energies of gases were off from measurements by -0.1 to +0.1 eV for Sn, -1.2 to -0.3 eV for Ti, -1.1 to -0.3 eV for Cr, +0.3 to +0.4 eV for Fe and +0.2 to +0.9 eV for Co (at most 0.3%), and no other element was tested. A distance between such a line and another element's has that error too, and shifts between like compounds should be surer. On the molecules by which we chose the PAW files, r²SCAN's shifts differed on average from those of all-electron PySCF, whose whole core relaxes, by 0.04 eV for Hf (2%; 3 molecules; 0.25 eV in the final-state part alone), 0.04 eV for N (1%; 8 molecules; 0.02 eV in the final-state part alone), 0.05 eV for C (1%; 10 molecules; 0.03 eV in the final-state part alone), 0.03 eV for O (2%; 8 molecules; 0.05 eV in the final-state part alone) and 0.34 eV for Ru (5%; 3 molecules; 0.07 eV in the final-state part alone). In tests on Al, Cu or Ru, a line moved by 0.02 eV on average and 0.07 at most with the holes twice as far apart, at the same coverage (6 holes, in PBEsol); by 0.01 eV on average and 0.02 at most with a finer k-mesh (6 holes, in PBEsol); by 0.04 eV on average and 0.14 at most with a cutoff of 600 eV and exact projectors (6 holes, in r²SCAN). At the top of a tall species the holes' distance moved one by 0.11 eV. No thicker slab of a metal was tested. No shift of a surface species from a free molecule was checked against measurements, and such a one also has the error of the face's vacuum level. The lines are for this coverage, and include the field of the species in the other cells. In three PBEsol tests outside metals, a quarter of the coverage moved a line by 0.14 to 0.37 eV, or 14 to 27% of the species' change to the vacuum level. A line also depends on its structure: bonds 0.02 Å shorter moved one molecule's Hf 4f by 0.22 eV.", "substrate": {"about": "Its own lines are of a hole in a supercell of 96 atoms of the bulk crystal, at the slab's calculated lattice. The scales' crystals have lattices of their own, so even a pure metal's line can differ a little from the one that sets its scale.", "binding_energy_eV": {"Ru 3d5/2": {"r²SCAN": 279.99, "RPBE": 280.0, "PBEsol": 279.99}}, "clean_face's_work_function_eV": {"r²SCAN": 5.21, "RPBE": 5.02, "PBEsol": 5.3}, "work_function_with_the_species_in_r²SCAN_eV": 4.12}, "lines": [{"line": "Hf 4f7/2", "atom": "Hf1", "which_is": "Hf in Hf(NEt2)4, bonded to 4 N, and to O of the surface", "atoms_like_it_with_itself": 1, "bond_lengths_ang": {"N": [2.06, 2.09, 2.09, 2.11], "surface O": [2.28]}, "height_over_the_clean_face's_outermost_heavy_atom_ang": 2.4, "binding_energy_eV": {"r²SCAN": 15.24, "RPBE": 15.15, "PBEsol": 14.98}, "shifts": [{"from": "free Hf(NEt2)4's Hf bonded to 4 N", "eV": {"r²SCAN": 0.4, "RPBE": 0.33, "PBEsol": 0.5}, "initial-state_part_in_r²SCAN_eV": 2.03, "final-state_part_in_r²SCAN_eV": -1.63}], "in_r²SCAN": {"bader_charge_without_and_with_the_hole_e": [2.42, 2.4], "species'_gain_of_bader_electrons_with_the_hole": 0.66, "correction_for_the_hole's_images_already_included_eV": -0.03}}, {"line": "N 1s", "atom": "N2", "which_is": "N in Hf(NEt2)4, bonded to 2 C and Hf", "atoms_like_it_with_itself": 1, "bond_lengths_ang": {"C": [1.45, 1.46], "Hf": [2.06]}, "height_over_the_clean_face's_outermost_heavy_atom_ang": 4.4, "doubt": "The hole draws much of an electron from the slab, although it lies over 4 Å above the surface. That state may be weak in a spectrum, whose main line would then lie higher.", "binding_energy_eV": {"r²SCAN": 397.05, "RPBE": 397.15, "PBEsol": 397.29}, "shifts": [{"from": "free Hf(NEt2)4's N bonded to 2 C and Hf", "eV": {"r²SCAN": -0.29, "RPBE": -0.31, "PBEsol": -0.14}, "initial-state_part_in_r²SCAN_eV": 1.19, "final-state_part_in_r²SCAN_eV": -1.48}], "in_r²SCAN": {"bader_charge_without_and_with_the_hole_e": [-1.28, -1.2], "species'_gain_of_bader_electrons_with_the_hole": 0.57, "correction_for_the_hole's_images_already_included_eV": -0.16}}, {"line": "N 1s", "atom": "N3", "which_is": "N in Hf(NEt2)4, bonded to 2 C and Hf", "atoms_like_it_with_itself": 3, "bond_lengths_ang": {"C": [1.4, 1.46], "Hf": [2.11]}, "height_over_the_clean_face's_outermost_heavy_atom_ang": 2.3, "binding_energy_eV": {"r²SCAN": 397.22, "RPBE": 397.29, "PBEsol": 397.43}, "shifts": [{"from": "free Hf(NEt2)4's N bonded to 2 C and Hf", "eV": {"r²SCAN": -0.11, "RPBE": -0.17, "PBEsol": 0.0}, "initial-state_part_in_r²SCAN_eV": 1.84, "final-state_part_in_r²SCAN_eV": -1.95}], "in_r²SCAN": {"bader_charge_without_and_with_the_hole_e": [-1.29, -1.23], "species'_gain_of_bader_electrons_with_the_hole": 0.57, "correction_for_the_hole's_images_already_included_eV": -0.03}}, {"line": "C 1s", "atom": "C4", "which_is": "C in Hf(NEt2)4, bonded to 2 H, N and C", "atoms_like_it_with_itself": 5, "bond_lengths_ang": {"H": [1.1, 1.1], "N": [1.46], "C": [1.53]}, "height_over_the_clean_face's_outermost_heavy_atom_ang": 5.1, "doubt": "The hole draws much of an electron from the slab, although it lies over 4 Å above the surface. That state may be weak in a spectrum, whose main line would then lie higher.", "binding_energy_eV": {"r²SCAN": 285.42, "RPBE": 285.48, "PBEsol": 285.47}, "shifts": [{"from": "free Hf(NEt2)4's C bonded to 2 H, N and C (the mean of 8 such atoms, at 290.67 eV in r²SCAN, which lie from 290.57 to 290.90)", "eV": {"r²SCAN": -0.04, "RPBE": -0.07, "PBEsol": 0.09}, "initial-state_part_in_r²SCAN_eV": 1.21, "final-state_part_in_r²SCAN_eV": -1.25}], "in_r²SCAN": {"bader_charge_without_and_with_the_hole_e": [0.4, -0.71], "species'_gain_of_bader_electrons_with_the_hole": 0.55, "range_of_the_like_atoms'_initial-state_shifts_from_this_one_eV": [-0.2, 0.11], "correction_for_the_hole's_images_already_included_eV": -0.22}}, {"line": "C 1s", "atom": "C5", "which_is": "C in Hf(NEt2)4, bonded to 2 H, N and C", "atoms_like_it_with_itself": 3, "bond_lengths_ang": {"H": [1.1, 1.2], "N": [1.4], "C": [1.52]}, "height_over_the_clean_face's_outermost_heavy_atom_ang": 1.7, "binding_energy_eV": {"r²SCAN": 285.14, "RPBE": 285.12, "PBEsol": 285.13}, "shifts": [{"from": "free Hf(NEt2)4's C bonded to 2 H, N and C (the mean of 8 such atoms, at 290.67 eV in r²SCAN, which lie from 290.57 to 290.90)", "eV": {"r²SCAN": -0.32, "RPBE": -0.44, "PBEsol": -0.25}, "initial-state_part_in_r²SCAN_eV": 2.12, "final-state_part_in_r²SCAN_eV": -2.44}], "in_r²SCAN": {"bader_charge_without_and_with_the_hole_e": [0.44, -0.69], "species'_gain_of_bader_electrons_with_the_hole": 0.58, "correction_for_the_hole's_images_already_included_eV": -0.01}}, {"line": "C 1s", "atom": "C6", "which_is": "C in Hf(NEt2)4, bonded to 3 H and C", "atoms_like_it_with_itself": 8, "bond_lengths_ang": {"H": [1.09, 1.09, 1.09], "C": [1.53]}, "height_over_the_clean_face's_outermost_heavy_atom_ang": 6.0, "doubt": "With a hole in every cell the work function is under 2 eV, so the species probably draws too many electrons. In one such test, putting the holes twice as far apart cut those by 30%, and the line by 0.11 eV. The hole draws much of an electron from the slab, although it lies over 4 Å above the surface. That state may be weak in a spectrum, whose main line would then lie higher.", "binding_energy_eV": {"r²SCAN": 284.92, "RPBE": 285.11, "PBEsol": 285.04}, "shifts": [{"from": "free Hf(NEt2)4's C bonded to 3 H and C", "eV": {"r²SCAN": 0.14, "RPBE": 0.2, "PBEsol": 0.36}, "initial-state_part_in_r²SCAN_eV": 1.19, "final-state_part_in_r²SCAN_eV": -1.05}], "in_r²SCAN": {"bader_charge_without_and_with_the_hole_e": [-0.03, -1.07], "species'_gain_of_bader_electrons_with_the_hole": 0.52, "range_of_the_like_atoms'_initial-state_shifts_from_this_one_eV": [-0.07, 0.19], "correction_for_the_hole's_images_already_included_eV": -0.35}}, {"line": "O 1s", "atom": "O7", "which_is": "surface O bonded to 3 Ru, and to Hf of the species", "atoms_like_it_with_itself": 1, "bond_lengths_ang": {"Ru": [2.07, 2.07, 2.08], "species Hf": [2.28]}, "height_over_the_clean_face's_outermost_heavy_atom_ang": 0.1, "binding_energy_eV": {"r²SCAN": 530.39, "RPBE": 530.46, "PBEsol": 530.72}, "in_r²SCAN": {"bader_charge_without_and_with_the_hole_e": [-1.05, -0.75], "correction_for_the_hole's_images_already_included_eV": 0.0}}, {"line": "Ru 3d5/2", "atom": "Ru8", "which_is": "surface Ru bonded to H and 9 Ru", "atoms_like_it_with_itself": 3, "bond_lengths_ang": {"H": [1.87], "Ru": "2.56 to 2.72"}, "height_over_the_clean_face's_outermost_heavy_atom_ang": -1.2, "binding_energy_eV": {"r²SCAN": 279.58, "RPBE": 279.6, "PBEsol": 279.62}, "shifts": [{"from": "the substrate's own line", "eV": {"r²SCAN": -0.42, "RPBE": -0.4, "PBEsol": -0.37}, "initial-state_part_in_r²SCAN_eV": -0.4, "final-state_part_in_r²SCAN_eV": -0.02}], "in_r²SCAN": {"bader_charge_without_and_with_the_hole_e": [0.01, -0.28], "correction_for_the_hole's_images_already_included_eV": 0.0}}], "agreement_of_the_functionals": {"shifts_whose_sign_they_agree_on": 5, "shifts_whose_sign_they_disagree_on": 0, "other_shifts_within_0.1_eV_of_zero_in_one_or_more": 2, "their_mean_span": "0.16 eV, or 66% of the shifts' mean size"}, "clean_face's_top_atoms'_binding_energies_in_r²SCAN_eV": ["O bonded to 3 Ru, 0.0 Å deep: 530.12", "Ru bonded to O and 9 Ru, 1.1 Å deep: 280.10", "Ru bonded to 9 Ru, 1.2 Å deep: 279.49", "Ru bonded to 12 Ru, 3.2 Å deep: 280.20"], "structure": {"about": "In Å, with z along the outward normal. The atoms with lines are numbered, and the rest of the species and the slab's nearest atoms follow.", "cell_ang": [[14.271, 0.0, 0.0], [-7.136, 12.359, 0.0], [0.0, 0.0, 25.0]], "atoms": ["Hf1 0.00 0.00 0.00", "N2 0.19 0.11 2.05", "N3 1.42 -1.56 -0.15", "C4 -0.19 -1.12 2.73", "C5 0.82 -2.70 -0.71", "C6 0.92 -1.76 3.57", "O7 0.02 -0.05 -2.28", "Ru8 2.05 2.30 -3.62", "C 0.68 1.15 2.94", "C -0.32 1.59 4.00", "H 1.83 -1.88 2.98", "H 1.16 -1.15 4.44", "H 0.60 -2.74 3.93", "H -0.51 -1.85 1.97", "H -1.07 -0.96 3.36", "H 1.61 0.83 3.44", "H 0.94 2.01 2.32", "H -1.27 1.89 3.55", "H -0.53 0.79 4.72", "H 0.07 2.44 4.56", "C 3.53 -0.52 0.70", "C 2.79 -1.78 0.29", "C 0.98 -4.03 0.00", "H 4.46 -0.79 1.20", "H 2.93 0.08 1.39", "H 3.80 0.08 -0.17", "H 3.34 -2.29 -0.51", "H 2.79 -2.49 1.14", "H 1.31 -2.90 -1.78", "H -0.24 -2.51 -0.94", "H 0.68 -3.93 1.05", "H 2.01 -4.38 -0.03", "H 0.35 -4.78 -0.48", "C -3.50 -2.01 1.43", "C -2.66 -1.91 0.16", "N -1.99 -0.64 -0.08", "C -2.76 0.39 -0.67", "C -4.08 0.81 -0.06", "H -2.92 -1.72 2.31", "H -4.39 -1.37 1.39", "H -3.84 -3.04 1.56", "H -3.29 -2.15 -0.71", "H -1.90 -2.69 0.20", "H -3.04 0.05 -1.77", "H -2.13 1.28 -0.83", "H -3.96 1.01 1.01", "H -4.44 1.71 -0.56", "H -4.84 0.03 -0.19", "C -1.51 3.29 0.60", "C -0.04 3.32 0.22", "N 0.49 2.02 -0.18", "C 1.80 2.08 -0.71", "C 2.85 2.91 0.00", "H -2.15 3.20 -0.28", "H -1.78 4.21 1.10", "H -1.73 2.46 1.27", "H 0.11 4.04 -0.60", "H 0.54 3.71 1.07", "H 1.75 2.57 -1.79", "H 2.19 1.07 -0.90", "H 3.82 2.75 -0.46", "H 2.91 2.62 1.06", "H 2.62 3.98 -0.05", "Ru 1.04 -3.00 -3.62", "Ru -3.04 0.52 -3.62", "Ru -0.53 1.50 -3.54", "Ru 1.64 -0.37 -3.54", "Ru -1.06 -1.30 -3.55", "O 1.04 5.24 -2.40", "O -1.01 -5.35 -2.40", "O 4.10 -3.60 -2.40", "O -5.08 -1.83 -2.40", "O 5.11 1.70 -2.39", "Ru 0.49 2.59 -5.63", "Ru 3.09 3.49 -5.63", "Ru 2.58 0.79 -5.63", "O -4.05 3.47 -2.39", "Ru -0.05 4.00 -3.54", "Ru 4.04 0.46 -3.53", "Ru 2.66 4.93 -3.54", "Ru 4.58 3.26 -3.53", "Ru -3.46 -2.15 -3.53", "Ru 3.56 -2.03 -3.53", "Ru -5.14 2.23 -3.53", "Ru 3.02 -4.84 -3.53", "Ru -5.63 -0.27 -3.53", "Ru -1.55 -3.80 -3.54"]}, "run_times": ["the ground state of a slab in VASP, in PBEsol and then RPBE and then r²SCAN (180 atoms): 7,832 s on 32 vCPUs (AMD EPYC).", "a core hole of a slab in VASP, in PBEsol and then RPBE and then r²SCAN, 8 runs (180 atoms): 4,463 to 11,002 s each on 32 vCPUs (AMD EPYC)."]}